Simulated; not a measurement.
{"formula": "ZnS", "space_group": "P3m1", "property": "elastic stiffness", "method": {"name": "r²SCAN, from the stresses under strains of about 1% with the atoms relaxed, at 0 K", "program": "dft", "known_error": "In our tests of r²SCAN on semiconductors and insulators without moments, the bulk modulus was typically 6% from the measured one (167 crystals), and the shear modulus 4%, mostly too high (57)."}, "notes": ["The constants are the independent ones, in Voigt's notation, with x along a and y in the plane of a and b.", "The first three moduli are a polycrystal's, as Hill's means of Reuss's and Voigt's bounds, and they give the sound speeds and the Debye temperature. The hydrostatic bulk modulus is a single crystal's, in the limit of zero pressure. The minimum conductivity is Cahill's estimate of what vibrations alone would carry in the same solid fully disordered, at high temperature, and isn't the crystal's.", "An elastically stable crystal can still have unstable vibrations.", "The remaining notes are on the crystal's structure and ground state.", "The gap in r²SCAN is typically 20 to 30% too narrow, by our tests."], "values": {"bulk_modulus_GPa": 78.4, "shear_modulus_GPa": 35.6, "young_modulus_GPa": 92.9, "poisson_ratio": 0.3, "elastically_stable": true, "elastic_constants_GPa": {"C11": 129, "C12": 59.9, "C13": 45.1, "C33": 147, "C44": 30.6, "C14": 0.0}, "density_g_per_cm3": 4.13, "hydrostatic_bulk_modulus_GPa": 78.4, "bulk_modulus_bounds_GPa": [78.4, 78.4], "shear_modulus_bounds_GPa": [35.1, 36.2], "universal_anisotropy_index": 0.17, "bulk_over_shear_modulus": 2.2, "young_moduli_along_x_y_z_GPa": [97.2, 97.2, 126], "linear_compressibilities_along_x_y_z_per_TPa": [4.29, 4.29, 4.16], "longitudinal_sound_speed_km_per_s": 5.52, "transverse_sound_speed_km_per_s": 2.94, "mean_sound_speed_km_per_s": 3.28, "debye_temperature_K": 362, "minimum_lattice_thermal_conductivity_W_per_m_K": 0.87}, "measured": ["Measured on ZnS (zincblende, F-43m): Debye temperature 315 K.", "Measured on ZnS (phase not stated): Debye temperature 315 K (calorimetric, low-temperature limit).", "Measured on ZnS (cubic, F-43m): Debye temperature 315 K (300 K).", "Measured on ZnS (F-43m): Poisson's ratio 0.318 (isotropic average of measured elastic constants).", "Measured on ZnS (sphalerite, F-43m): Poisson's ratio 0.29 (CVD material).", "Measured on ZnS (F-43m): Poisson's ratio 0.32 (295 K, Voigt-Reuss-Hill average of measured elastic constants).", "Measured on ZnS (zinc blende, F-43m): Young's modulus 74.5 GPa.", "Measured on ZnS (phase not stated): Young's modulus 74.5 GPa (FLIR grade).", "Measured on ZnS (F-43m): Young's modulus 73.8 GPa (multispectral grade, hot isostatically pressed).", "Measured on ZnS (phase not stated): bulk modulus 77 GPa.", "Measured on ZnS (phase not stated): bulk modulus 76.3 GPa.", "Measured on ZnS (β, F-43m): bulk modulus 76.6 GPa.", "Measured on ZnS (α, wurtzite, P63mc): density 4.08 g/cm³.", "Measured on ZnS (hexagonal, P63mc): density 4.09 g/cm³.", "Measured on ZnS (phase not stated): density 4.09 g/cm³ (300 K).", "Measured on ZnS (phase not stated): longitudinal speed of sound 5.51 km/s.", "Measured on ZnS (sphalerite, F-43m): longitudinal speed of sound 5.31 km/s.", "Measured on ZnS (sphalerite, F-43m): longitudinal speed of sound 5.38 km/s.", "Measured on ZnS (F-43m): shear modulus 30.9 GPa (isotropic average of measured elastic constants).", "Measured on ZnS (sphalerite, F-43m): shear modulus 31.5 GPa (298 K).", "Measured on ZnS (sphalerite, F-43m): transverse speed of sound 2.56 km/s."], "structure": {"cell": {"a": 3.81, "c": 62.288}, "sites": [["Zn", "1a", 0, 0, 0], ["Zn", "1a", 0, 0, 0.1001], ["Zn", "1a", 0, 0, 0.2001], ["Zn", "1a", 0, 0, 0.3002], ["Zn", "1a", 0, 0, 0.5001], ["Zn", "1a", 0, 0, 0.6501], ["Zn", "1a", 0, 0, 0.8], ["Zn", "1b", "1/3", "2/3", 0.1501], ["Zn", "1b", "1/3", "2/3", 0.3501], ["Zn", "1b", "1/3", "2/3", 0.4502], ["Zn", "1b", "1/3", "2/3", 0.6001], ["Zn", "1b", "1/3", "2/3", 0.7001], ["Zn", "1b", "1/3", "2/3", 0.85], ["Zn", "1b", "1/3", "2/3", 0.9501], ["Zn", "1c", "2/3", "1/3", 0.05], ["Zn", "1c", "2/3", "1/3", 0.2501], ["Zn", "1c", "2/3", "1/3", 0.4002], ["Zn", "1c", "2/3", "1/3", 0.5501], ["Zn", "1c", "2/3", "1/3", 0.7501], ["Zn", "1c", "2/3", "1/3", 0.9], ["S", "1a", 0, 0, 0.0375], ["S", "1a", 0, 0, 0.1375], ["S", "1a", 0, 0, 0.2376], ["S", "1a", 0, 0, 0.3376], ["S", "1a", 0, 0, 0.5376], ["S", "1a", 0, 0, 0.6876], ["S", "1a", 0, 0, 0.8375], ["S", "1b", "1/3", "2/3", 0.1876], ["S", "1b", "1/3", "2/3", 0.3876], ["S", "1b", "1/3", "2/3", 0.4876], ["S", "1b", "1/3", "2/3", 0.6375], ["S", "1b", "1/3", "2/3", 0.7376], ["S", "1b", "1/3", "2/3", 0.8875], ["S", "1b", "1/3", "2/3", 0.9875], ["S", "1c", "2/3", "1/3", 0.0876], ["S", "1c", "2/3", "1/3", 0.2877], ["S", "1c", "2/3", "1/3", 0.4377], ["S", "1c", "2/3", "1/3", 0.5876], ["S", "1c", "2/3", "1/3", 0.7875], ["S", "1c", "2/3", "1/3", 0.9375]], "relaxed_in": "r²SCAN", "starting_structure": "a calculated one from the Materials Project"}, "ground_state": {"method": "r²SCAN", "program": "dft", "energy_above_hull_meV_per_atom": 0, "magnetic_order": "none"}, "run_times": {"this_property": ["r²SCAN relaxation in a fixed cell for the elastic constants, 5 runs (40 atoms, 64 k-points): from 25 s (1 step) to 2.5 min (4 steps) on 16 vCPUs (Intel Xeon), summing to 8.8 min."]}}